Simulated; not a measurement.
{"formula": "VCr2Pd8", "space_group": "C2/m", "property": "Bader charges", "method": {"name": "r²SCAN, with Bader's analysis of the density", "program": "our DFT code", "known_error": "In our tests on over 100 crystals, our DFT code's and VASP's mean charges of an element differed by 0.01 e in the median, and by about 0.3 e at most, in perchlorates, where our DFT code's match a calculation with all the electrons."}, "notes": ["Sites are numbered by element in the order of the structure's list, and are given only where an element's atoms differ by 0.05 e or more.", "A Bader charge is not an oxidation state: in a salt it's usually smaller, and in an alloy it also counts how the atoms share the space.", "Our own script averages the atoms' charges, and gives any maximum of the density on a bond between two like atoms of a non-metal or metalloid to those atoms.", "Electrons between the atoms, as in an electride, count as an atom's unless the density has a maximum there.", "The remaining notes are on the crystal's structure and ground state.", "r²SCAN puts the magnetic metals Cr, Fe and Co too low in energy beside many of their compounds, so one that has been made can seem unstable, most of all where that element is among its competing phases.", "A non-collinear magnetic order, of which none was calculated, may be lower.", "r²SCAN can give a metal moments that are too large, or that the real one lacks, and can choose the wrong order."], "caution": "The crystal's structure or ground state is in some doubt; see the notes after the results.", "values": {"mean_charges_e": {"V": 1.29, "Cr": 0.94, "Pd": -0.4}, "charges_of_unlike_sites_e": {"Pd1": -0.43, "Pd2": -0.38, "Pd3": -0.46, "Pd4": -0.32}, "mean_basin_volumes_Å3": {"V": 10.1, "Cr": 10.9, "Pd": 16.2}}, "structure": {"cell": {"a": 13.867, "b": 3.93, "c": 6.178, "beta": 106.36}, "sites": [["V", "2a", 0, 0, 0], ["Cr", "4i", 0.2753, 0, 0.356], ["Pd", "4i", 0.095, 0, 0.4499], ["Pd", "4i", 0.1794, 0, 0.9148], ["Pd", "4i", 0.3619, 0, 0.8143], ["Pd", "4i", 0.4557, 0, 0.2698]], "relaxed_in": "r²SCAN", "starting_structure": "a calculated one from the Alexandria database"}, "ground_state": {"method": "r²SCAN", "program": "our DFT code", "energy_above_hull_meV_per_atom": 17, "magnetic_order": "antiferromagnetic"}, "notes_on_the_results": {"notes": ["The remaining notes are on the crystal's structure and ground state.", "In its magnetic order, a distortion shifts atoms by up to 0.02 Å, which is averaged out in the structure that is given."]}, "run_times": {"this_property": ["Our DFT code, r²SCAN single point with Bader charges (22 atoms, 320 k-points, spin-polarised): 4.4 min on 16 vCPUs (Intel Xeon)."]}}